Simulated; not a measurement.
{"material": "Fm-3m HfN(100) on Pm-3m HoRh(100)", "family": "joints between two conductors", "design": {"substrate": "HoRh", "film": "HfN", "fit": 1}, "method": "One abrupt interface between two stoichiometric slabs in vacuum, at 0 K, with the film strained to the substrate. Indices are on the axes of each space group's standard setting. Each crystal was relaxed beforehand in r²SCAN+rVV10 in VASP. The learned potential PET-MAD ranked its faces and endings, and with D3 chose the arrangement, and but for magnetic metals and some other magnets set the film's thinning and inner displacements and each slab's far face, which DFT holds as they are. r²SCAN+rVV10 in our DFT code (PAW, 480 eV, dipole correction) relaxed up to 6 Å on each side of the interface, and the same atoms of each slab alone, for up to three pairs of endings. The values are those of the pair with the highest work of separation less the cost of its two cuts, which is the potential's less what the bare slabs gain in DFT.", "check_against_measurements": {"summary": "The works were compared with published values for 30 pairs. The 6 pairs of solid elements, whose values rest on estimated surface energies, were 0.27 J/m² off (root mean square), but the 24 of a metal on a carbide, nitride or boride, mostly measured as liquid drops and then raised by 28% (the median by which the solid metals' calculated surface energies exceed their liquids' measured surface tensions), were 1.3 J/m² too high on average, and their differences hardly beat predicting none (1.15 against 1.26 J/m²). The work functions of 41 faces, nearly all of elements, were 0.31 eV off, and 0.11 eV too low on average. Works between other compounds, and the distance, are unchecked. About a fifth of the library was added after this comparison: most of its magnets, ordered alloys and semimetals, every crystal of over 24 atoms, and those with Pr, Nd or a noble gas.", "properties": {"work of separation": {"bar": "missed, with an error in a change of 1.18 J/m², against a bar of 0.45 and 1.44 for predicting no change", "least_change_taken_as_resolved": "1.45 J/m²"}, "contact potential": {"bar": "missed, with an error in a change of 0.41 eV, against a bar of 0.30 and 0.82 for predicting no change", "least_change_taken_as_resolved": "0.45 eV"}}}, "known_limit": "Where our DFT code holds a lanthanide's 4f shell in the core, it uses pslibrary's PAW files with an added f projector. That projector was set by agreement with VASP, so a repeat in VASP isn't wholly independent.", "warnings": ["The 4f electrons of Ho are held in the core, as for a trivalent atom, by pslibrary's PAW files with an added f projector that was set by agreement with VASP.", "Nothing tests how far the two crystals would react in time, or whether this interface could be grown. Other faces, endings or oxygen contents can give very different values."], "substrate": {"formula": "HoRh", "space_group": "Pm-3m", "lattice_lengths_A": [3.374, 3.374, 3.374], "face": "(100)", "cells_in_the_ending": 1, "outer_planes_before_relaxing": "Rh, Ho at 1.7 Å", "on_the_relaxed_bare_face": "each element's outermost atom lies at a depth of 0.0 Å for Rh and 1.3 Å for Ho", "bare_work_function_eV": 4.12}, "film": {"formula": "HfN", "space_group": "Fm-3m", "lattice_lengths_A": [4.514, 4.514, 4.514], "face": "(100)", "cells_in_the_ending": 1, "outer_planes_before_relaxing": "HfN, HfN at 2.3 Å", "on_the_relaxed_bare_face": "each element's outermost atom lies at a depth of 0.0 Å for N and 0.2 Å for Hf", "note": "The lattice lengths are the unstrained crystal's, and the bare levels the strained film's.", "bare_work_function_eV": 2.14}, "fit": "9 cells of HfN(100) on 8 of HoRh(100), with [01-1] along [011], in 91.1 Å² and 172 atoms; the film is strained by −0.3% and −0.3% in the plane and +0.3% along its normal", "values": {"work_of_separation_J_per_m2": 3.38, "shortest_distance_across_A": 2.15, "contact_potential_eV": -1.98}, "standard_errors": {}, "definitions": {"work_of_separation_J_per_m2": "The energy to part the interface into two relaxed slabs, with the film still strained.", "shortest_distance_across_A": "The shortest distance between an atom of the substrate and one of the film.", "contact_potential_eV": "The film's work function less the substrate's, on the bare faces that join."}, "search": ["the learned potential PET-MAD, with D3's dispersion, relaxed 32 placings of 2 pairs of endings, and has a work of separation of 3.14 J/m² for this one", "HoRh ends, before relaxing and in one cell of its face, in Rh, Ho at 1.7 Å", "HfN ends, before relaxing and in one cell of its face, in HfN, HfN at 2.3 Å", "the potential has no spin, and was given Y in place of Ho"], "other_endings": [], "bonding": "shortest distance across 2.15 Å (N–Rh, the film's atom first); contacts within 1.17 times their covalent radii and 0.7 Å of both atoms' shortest: N–Rh 4.4 per nm² at 2.15 Å, Hf–Rh 17.6 per nm² at 2.57–3.01 Å, N–Ho 1.1 per nm² at 2.71 Å, Hf–Ho 1.1 per nm² at 3.63 Å", "structure": {"cell_A": [[6.748, 6.748, 0.0], [-6.748, 6.748, 0.0], [0.0, 0.0, 40.32]], "symbols": "Ho Rh Ho Rh Ho Rh Ho Rh Ho Rh Ho Rh Ho Rh Ho Rh Ho Rh Ho Rh Ho Rh Ho Rh Ho Rh Ho Rh Ho Rh Ho Rh Ho Rh Ho Rh Ho Rh Ho Rh Ho Rh Ho Rh Ho Rh Ho Rh Ho Rh Ho Rh Ho Rh Ho Rh Ho Rh Ho Rh Ho Rh Ho Rh Hf N Hf N Hf N Hf N Hf N Hf N Hf N Hf N Hf N Hf N Hf N Hf N Hf N Hf N Hf N Hf N Hf N Hf N Hf N Hf N Hf N Hf N Hf N Hf N Hf N Hf N Hf N Hf N Hf N Hf N Hf N Hf N Hf N Hf N Hf N Hf N Hf N Hf N Hf N Hf N Hf N Hf N Hf N Hf N Hf N Hf N Hf N Hf N Hf N Hf N Hf N Hf N Hf N Hf N", "substrate_atoms": 64, "positions_from_the_learned_potential_A": [[-3.37, 3.38, 7.41], [-1.69, 5.06, 8.99], [-3.37, 3.38, 10.78], [-1.69, 5.06, 12.5], [3.37, 10.12, 14.18], [-1.7, 5.07, 15.8], [3.24, 10.13, 17.71], [-1.57, 4.94, 18.98], [-3.37, 6.75, 7.41], [-1.69, 8.43, 8.99], [-3.37, 6.75, 10.78], [-1.69, 8.44, 12.5], [-3.37, 6.75, 14.18], [-1.63, 8.5, 15.93], [-3.37, 6.75, 17.42], [-2.14, 8.0, 19.49], [0.0, 0.0, 7.41], [1.68, 1.69, 8.99], [-6.74, 6.75, 10.78], [1.69, 1.69, 12.5], [0.0, 0.0, 14.18], [-5.06, 8.43, 15.8], [-0.0, 13.37, 17.71], [1.56, 1.82, 18.99], [0.0, 3.38, 7.41], [1.68, 5.06, 8.99], [0.0, 3.38, 10.78], [1.69, 5.06, 12.5], [-0.0, 3.37, 14.18], [1.69, 5.07, 15.8], [-0.0, 3.38, 17.37], [1.56, 4.94, 18.99], [0.0, 6.75, 7.41], [1.68, 8.43, 8.99], [0.0, 6.75, 10.78], [1.69, 8.44, 12.5], [-0.0, 6.75, 14.18], [1.63, 8.5, 15.93], [0.0, 6.89, 17.71], [2.14, 7.99, 19.49], [0.0, 10.12, 7.41], [1.68, 11.81, 8.99], [0.0, 10.13, 10.78], [1.69, 11.81, 12.5], [-0.0, 10.12, 14.18], [1.62, 11.75, 15.93], [-0.0, 10.13, 18.69], [-4.62, 5.51, 19.49], [3.37, 3.38, 7.41], [5.06, 5.06, 8.99], [-3.37, 10.13, 10.78], [5.06, 5.06, 12.5], [3.37, 3.37, 14.18], [-1.62, 11.75, 15.93], [-3.24, 10.13, 17.71], [4.62, 5.51, 19.49], [3.37, 6.75, 7.41], [5.06, 8.43, 8.99], [3.38, 6.75, 10.78], [5.06, 8.44, 12.5], [3.37, 6.75, 14.18], [5.05, 8.43, 15.8], [3.37, 6.75, 17.42], [-1.56, 1.82, 18.99], [0.01, 10.13, 32.71], [-2.24, 10.13, 32.91], [-2.25, 10.13, 30.55], [0.0, 10.13, 30.56], [0.0, 10.13, 28.29], [-2.25, 10.13, 28.29], [-2.24, 10.13, 26.03], [0.0, 10.13, 26.02], [0.0, 10.13, 23.74], [-2.25, 10.13, 23.67], [-2.28, 10.13, 21.3], [0.0, 10.13, 21.5], [-4.49, 5.63, 32.71], [0.01, 12.38, 32.91], [0.0, 12.38, 30.55], [-4.5, 5.63, 30.56], [-4.5, 5.63, 28.29], [0.0, 12.38, 28.29], [0.0, 12.37, 26.03], [-4.49, 5.63, 26.04], [-4.51, 5.62, 23.78], [0.0, 12.38, 23.67], [0.0, 12.41, 21.3], [-4.48, 5.65, 21.63], [-2.24, 7.88, 32.71], [-4.49, 7.88, 32.91], [-4.5, 7.88, 30.55], [-2.25, 7.88, 30.56], [-2.25, 7.88, 28.29], [-4.5, 7.88, 28.29], [-4.5, 7.88, 26.05], [-2.25, 7.88, 26.04], [-2.24, 7.89, 23.78], [-4.5, 7.88, 23.72], [-4.51, 7.9, 21.36], [-2.27, 7.86, 21.63], [2.25, 7.88, 32.71], [0.01, 7.88, 32.91], [0.0, 7.88, 30.55], [2.25, 7.88, 30.56], [2.25, 7.88, 28.29], [0.0, 7.88, 28.29], [0.0, 7.89, 26.03], [2.25, 7.88, 26.04], [2.24, 7.89, 23.78], [0.0, 7.88, 23.67], [0.0, 7.85, 21.3], [2.27, 7.86, 21.63], [-2.24, 3.38, 32.71], [2.25, 10.13, 32.91], [2.25, 10.13, 30.55], [-2.25, 3.38, 30.56], [-2.25, 3.38, 28.29], [2.25, 10.13, 28.29], [2.24, 10.13, 26.03], [-2.25, 3.38, 26.05], [-2.23, 3.38, 23.78], [2.25, 10.13, 23.67], [2.28, 10.13, 21.29], [-2.26, 3.38, 21.64], [0.01, 5.63, 32.71], [-2.24, 5.63, 32.91], [-2.25, 5.63, 30.55], [0.0, 5.63, 30.56], [0.0, 5.63, 28.29], [-2.25, 5.63, 28.29], [-2.25, 5.63, 26.05], [0.0, 5.63, 26.05], [0.0, 5.6, 23.78], [-2.25, 5.63, 23.72], [-2.23, 5.61, 21.36], [0.0, 5.64, 21.64], [4.5, 5.63, 32.71], [2.25, 5.63, 32.91], [2.25, 5.63, 30.55], [4.5, 5.63, 30.56], [4.5, 5.63, 28.29], [2.25, 5.63, 28.29], [2.25, 5.63, 26.05], [4.5, 5.63, 26.04], [4.51, 5.62, 23.78], [2.25, 5.63, 23.72], [2.23, 5.61, 21.36], [4.48, 5.65, 21.63], [0.01, 1.13, 32.71], [4.5, 7.88, 32.91], [4.5, 7.88, 30.55], [0.0, 1.13, 30.56], [0.0, 1.13, 28.29], [4.5, 7.88, 28.29], [4.5, 7.88, 26.05], [0.0, 1.13, 26.05], [0.0, 1.15, 23.78], [4.5, 7.88, 23.72], [4.52, 7.9, 21.36], [0.0, 1.12, 21.64], [2.25, 3.38, 32.71], [0.01, 3.38, 32.91], [0.0, 3.38, 30.55], [2.25, 3.38, 30.56], [2.25, 3.38, 28.29], [0.0, 3.38, 28.29], [0.0, 3.38, 26.07], [2.25, 3.38, 26.05], [2.23, 3.38, 23.78], [0.0, 3.38, 23.76], [0.0, 3.38, 20.91], [2.26, 3.38, 21.64]], "relaxed_positions_A": [[-3.37, 3.38, 7.41], [-1.69, 5.06, 8.99], [-3.37, 3.38, 10.78], [-1.69, 5.06, 12.5], [3.37, 10.12, 14.18], [-1.71, 5.08, 15.76], [3.25, 10.12, 17.68], [-1.55, 4.93, 18.86], [-3.37, 6.75, 7.41], [-1.69, 8.43, 8.99], [-3.37, 6.75, 10.78], [-1.69, 8.44, 12.5], [-3.37, 6.75, 14.18], [-1.66, 8.47, 15.88], [-3.37, 6.75, 17.42], [-2.05, 8.07, 19.38], [0.0, 0.0, 7.41], [1.68, 1.69, 8.99], [-6.74, 6.75, 10.78], [1.69, 1.69, 12.5], [0.0, 0.0, 14.18], [-5.04, 8.42, 15.76], [0.0, 13.38, 17.68], [1.55, 1.82, 18.86], [0.0, 3.38, 7.41], [1.68, 5.06, 8.99], [0.0, 3.38, 10.78], [1.69, 5.06, 12.5], [0.0, 3.37, 14.18], [1.71, 5.08, 15.76], [0.0, 3.38, 17.28], [1.55, 4.93, 18.86], [0.0, 6.75, 7.41], [1.68, 8.43, 8.99], [0.0, 6.75, 10.78], [1.69, 8.44, 12.5], [0.0, 6.75, 14.18], [1.66, 8.47, 15.88], [0.0, 6.87, 17.68], [2.05, 8.07, 19.38], [0.0, 10.12, 7.41], [1.68, 11.81, 8.99], [0.0, 10.13, 10.78], [1.69, 11.81, 12.5], [0.0, 10.12, 14.18], [1.66, 11.78, 15.88], [0.0, 10.13, 18.72], [-4.7, 5.43, 19.38], [3.37, 3.38, 7.41], [5.06, 5.06, 8.99], [-3.37, 10.13, 10.78], [5.06, 5.06, 12.5], [3.37, 3.37, 14.18], [-1.66, 11.78, 15.88], [-3.25, 10.12, 17.68], [4.7, 5.43, 19.38], [3.37, 6.75, 7.41], [5.06, 8.43, 8.99], [3.38, 6.75, 10.78], [5.06, 8.44, 12.5], [3.37, 6.75, 14.18], [5.04, 8.42, 15.76], [3.37, 6.75, 17.42], [-1.55, 1.82, 18.86], [0.0, 10.13, 32.62], [-2.25, 10.13, 32.82], [-2.25, 10.13, 30.46], [0.0, 10.13, 30.48], [0.0, 10.13, 28.2], [-2.25, 10.13, 28.2], [-2.24, 10.13, 25.92], [0.0, 10.13, 25.99], [0.0, 10.13, 23.69], [-2.26, 10.13, 23.58], [-2.28, 10.13, 21.3], [0.0, 10.13, 21.44], [-4.49, 5.63, 32.62], [0.0, 12.38, 32.82], [0.0, 12.38, 30.46], [-4.5, 5.63, 30.48], [-4.5, 5.63, 28.2], [0.0, 12.38, 28.2], [0.0, 12.36, 25.92], [-4.49, 5.64, 25.97], [-4.5, 5.62, 23.7], [0.0, 12.38, 23.58], [0.0, 12.41, 21.3], [-4.48, 5.65, 21.5], [-2.24, 7.88, 32.62], [-4.49, 7.88, 32.82], [-4.5, 7.88, 30.46], [-2.25, 7.88, 30.48], [-2.25, 7.88, 28.2], [-4.5, 7.88, 28.2], [-4.51, 7.89, 25.94], [-2.26, 7.87, 25.97], [-2.24, 7.88, 23.7], [-4.49, 7.87, 23.61], [-4.52, 7.9, 21.25], [-2.27, 7.86, 21.5], [2.25, 7.88, 32.62], [0.0, 7.88, 32.82], [0.0, 7.88, 30.46], [2.25, 7.88, 30.48], [2.25, 7.88, 28.2], [0.0, 7.88, 28.2], [0.0, 7.89, 25.92], [2.26, 7.87, 25.97], [2.25, 7.88, 23.7], [0.0, 7.87, 23.58], [0.0, 7.85, 21.3], [2.27, 7.86, 21.5], [-2.24, 3.38, 32.62], [2.25, 10.13, 32.82], [2.25, 10.13, 30.46], [-2.25, 3.38, 30.48], [-2.25, 3.38, 28.2], [2.25, 10.13, 28.2], [2.24, 10.13, 25.92], [-2.26, 3.38, 26.0], [-2.22, 3.38, 23.71], [2.26, 10.13, 23.58], [2.28, 10.13, 21.3], [-2.26, 3.38, 21.56], [0.0, 5.63, 32.62], [-2.25, 5.63, 32.82], [-2.25, 5.63, 30.46], [0.0, 5.63, 30.48], [0.0, 5.63, 28.2], [-2.25, 5.63, 28.2], [-2.24, 5.62, 25.94], [0.0, 5.64, 26.0], [0.0, 5.59, 23.71], [-2.26, 5.64, 23.61], [-2.22, 5.6, 21.25], [0.0, 5.64, 21.56], [4.5, 5.63, 32.62], [2.25, 5.63, 32.82], [2.25, 5.63, 30.46], [4.5, 5.63, 30.48], [4.5, 5.63, 28.2], [2.25, 5.63, 28.2], [2.24, 5.62, 25.94], [4.49, 5.64, 25.97], [4.5, 5.62, 23.7], [2.26, 5.64, 23.61], [2.23, 5.6, 21.25], [4.48, 5.65, 21.5], [0.0, 1.13, 32.62], [4.5, 7.88, 32.82], [4.5, 7.88, 30.46], [0.0, 1.13, 30.48], [0.0, 1.13, 28.2], [4.5, 7.88, 28.2], [4.51, 7.89, 25.94], [0.0, 1.12, 26.0], [0.0, 1.16, 23.71], [4.49, 7.87, 23.61], [4.52, 7.9, 21.25], [0.0, 1.12, 21.56], [2.25, 3.38, 32.62], [0.0, 3.38, 32.82], [0.0, 3.38, 30.46], [2.25, 3.38, 30.48], [2.25, 3.38, 28.2], [0.0, 3.38, 28.2], [0.0, 3.38, 25.95], [2.26, 3.38, 26.0], [2.22, 3.38, 23.71], [0.0, 3.38, 23.62], [0.0, 3.38, 20.91], [2.26, 3.38, 21.56]], "largest_force_eV_per_A": 0.047}, "run_times": ["structure search with the learned potential PET-MAD and D3 (172 atoms): 163 s on 16 vCPUs (AMD EPYC).", "r²SCAN+rVV10 relaxation of a slab in our DFT code, 3 runs (64 to 172 atoms): 38 to 885 s each on 16 vCPUs (AMD EPYC).", "r²SCAN+rVV10 single point of a slab in our DFT code (172 atoms): 537 s on 60 vCPUs (AMD EPYC).", "r²SCAN+rVV10 single point of a slab in our DFT code, 2 runs (64 to 108 atoms): 35 to 252 s each on 16 vCPUs (AMD EPYC)."]}